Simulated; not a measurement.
{"formula": "ZnIn2VO6", "space_group": "P1", "property": "Bader charges", "method": {"name": "r²SCAN+U (U = 1 eV on V), with Bader's analysis of the density", "program": "our DFT code", "known_error": "In our tests on over 100 crystals, our DFT code's and VASP's mean charges of an element differed by 0.01 e in the median, and by about 0.3 e at most, in perchlorates, where our DFT code's match a calculation with all the electrons."}, "notes": ["Sites are numbered by element in the order of the structure's list, and are given only where an element's atoms differ by 0.05 e or more.", "A Bader charge is not an oxidation state: in a salt it's usually smaller, and in an alloy it also counts how the atoms share the space.", "Our own script averages the atoms' charges, and gives any maximum of the density on a bond between two like atoms of a non-metal or metalloid to those atoms.", "The remaining notes are on the crystal's structure and ground state.", "r²SCAN+U can choose the wrong magnetic order, or give one to a crystal that really has none.", "A U can give moments to a compound with one d electron that really has none, as it does the metal SrVO₃, and VO₂, whose ions really pair."], "values": {"mean_charges_e": {"Zn": 1.34, "In": 1.98, "V": 2.2, "O": -1.25}, "charges_of_unlike_sites_e": {"O1": -1.23, "O2": -1.28, "O3": -1.27, "O4": -1.27, "O5": -1.16, "O6": -1.28}, "mean_basin_volumes_Å3": {"Zn": 9.7, "In": 11.8, "V": 7.1, "O": 12.4}}, "structure": {"cell": {"a": 5.214, "b": 5.319, "c": 5.572, "alpha": 117.06, "beta": 91.66, "gamma": 118.38}, "sites": [["Zn", "1a", 0, 0, 0], ["In", "1a", 0.2211, 0.4751, 0.6859], ["In", "1a", 0.7086, 0.4615, 0.1906], ["V", "1a", 0.51, 0.0433, 0.5572], ["O", "1a", 0.1424, 0.6129, 0.3916], ["O", "1a", 0.3074, 0.2309, 0.8511], ["O", "1a", 0.3768, 0.2051, 0.3535], ["O", "1a", 0.6232, 0.9632, 0.8582], ["O", "1a", 0.7528, 0.9523, 0.3745], ["O", "1a", 0.8749, 0.5299, 0.8453]], "relaxed_in": "r²SCAN+U (U = 1 eV on V)", "starting_structure": "a calculated one from the Alexandria database"}, "ground_state": {"method": "r²SCAN+U", "program": "our DFT code", "energy_above_hull_meV_per_atom": 57, "magnetic_order": "ferromagnetic"}, "run_times": {"this_property": ["Our DFT code, r²SCAN+U single point with Bader charges (10 atoms, 384 k-points, spin-polarised): 52 s on 16 vCPUs (AMD EPYC)."]}}